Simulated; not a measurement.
{"series": "The ions of Zr(vinyl)₄₋ₙ(NMe2)ₙ, in the gas", "what_changes": "the number of vinyl ligands that NMe2 replaces, n", "about": "These values are gathered from the members' own records, and the series may have further members that aren't given here. A pair of members is compared in the methods that have both. The methods disagree on it if two put it in opposite orders, each by more than any stated margin, and it's otherwise too close to tell if one is within that margin. Signs are counted likewise. A percentage is null where the mean size is within the margin. Agreement between methods doesn't show that they're right.", "quantities": [{"quantity": "the vertical ionisation energy, in eV", "methods_and_checks": ["Single points in PySCF, in a triple-zeta basis with diffuse functions (quadruple zeta for CCSD(T)), on ωB97X-D3(BJ) structures, with a shared spin–orbit shift and, unless the value is vertical, zero-point energy. A member may never have been made. The check that follows covers only the members that are marked as within it. On 24 measured vertical ionisation energies of transition metals' compounds (d⁰ and d¹⁰ halides and oxides, metallocenes and two carbonyls), ωB97M-V is off by a mean of 0.22 eV (2.3%), which passes the limit of 5% that was set beforehand, as do its trends."], "members": [{"member": "Zr(vinyl)4", "ωB97M-V": 8.99, "PBE0-D3(BJ)": 8.59, "r²SCAN-D4": 8.25, "B2GP-PLYP-D3(BJ)": 8.78, "CCSD(T)": 9.01}, {"member": "Zr(vinyl)(NMe2)3", "ωB97M-V": 7.89, "PBE0-D3(BJ)": 7.37, "r²SCAN-D4": 7.01, "B2GP-PLYP-D3(BJ)": 7.86}, {"member": "Zr(NMe2)4", "ωB97M-V": 7.52, "PBE0-D3(BJ)": 7.03, "r²SCAN-D4": 6.68, "B2GP-PLYP-D3(BJ)": 7.3}], "agreement": {"margin": 0.05, "all methods": {"on_each_member's_sign": {"agree": 3, "disagree": 0}, "on_each_pair's_order": {"agree": 3, "disagree": 0}}, "PBE0-D3(BJ) against ωB97M-V": {"on_each_member's_sign": {"agree": 3, "disagree": 0}, "on_each_pair's_order": {"agree": 3, "disagree": 0}, "mean_difference": -0.47, "mean_absolute_difference_as_percent_of_the_mean_size": 5.8, "mean_absolute_difference_in_changes_between_members_as_percent_of_their_mean_size": 8.2}, "r²SCAN-D4 against ωB97M-V": {"on_each_member's_sign": {"agree": 3, "disagree": 0}, "on_each_pair's_order": {"agree": 3, "disagree": 0}, "mean_difference": -0.82, "mean_absolute_difference_as_percent_of_the_mean_size": 10.1, "mean_absolute_difference_in_changes_between_members_as_percent_of_their_mean_size": 9.5}, "B2GP-PLYP-D3(BJ) against ωB97M-V": {"on_each_member's_sign": {"agree": 3, "disagree": 0}, "on_each_pair's_order": {"agree": 3, "disagree": 0}, "mean_difference": -0.153, "mean_absolute_difference_as_percent_of_the_mean_size": 1.9, "mean_absolute_difference_in_changes_between_members_as_percent_of_their_mean_size": 12.9}}}, {"quantity": "the adiabatic ionisation energy, in eV", "methods_and_checks": ["Single points in PySCF, in a triple-zeta basis with diffuse functions (quadruple zeta for CCSD(T)), on ωB97X-D3(BJ) structures, with a shared spin–orbit shift and, unless the value is vertical, zero-point energy. A member may never have been made. Each ion has the lowest form that any start reached. Other isomers weren't searched for, and may lie lower. The check that follows covers only the members that are marked as within it. On 23 measured adiabatic ionisation energies of transition metals' compounds (small oxides, carbonyls, Cp compounds and three monofluorides), ωB97M-V is off by a mean of 0.22 eV (2.9%), which passes the limit of 5% that was set beforehand, as do its trends."], "members": [{"member": "Zr(vinyl)4", "note": "Zr(vinyl)4⁺ has 2 new Zr–H contacts at a bonding distance (2.17, 2.18 Å) and 1 new C–C contact at a bonding distance (1.43 Å). So this value isn't comparable with an intact ion's.", "ωB97M-V": 5.22, "PBE0-D3(BJ)": 4.93, "r²SCAN-D4": 5.01, "B2GP-PLYP-D3(BJ)": 5.21, "CCSD(T)": 5.34}, {"member": "Zr(vinyl)(NMe2)3", "note": "Zr(vinyl)(NMe2)3⁺ has 1 new Zr–C contact at a bonding distance (2.52 Å) and 1 new Zr–H contact at a bonding distance (2.24 Å). So this value isn't comparable with an intact ion's.", "ωB97M-V": 6.96, "PBE0-D3(BJ)": 6.79, "r²SCAN-D4": 6.67, "B2GP-PLYP-D3(BJ)": 6.95}, {"member": "Zr(NMe2)4", "ωB97M-V": 6.79, "PBE0-D3(BJ)": 6.61, "r²SCAN-D4": 6.46, "B2GP-PLYP-D3(BJ)": 6.74}], "agreement": {"margin": 0.05, "all methods": {"on_each_member's_sign": {"agree": 3, "disagree": 0}, "on_each_pair's_order": {"agree": 3, "disagree": 0}}, "PBE0-D3(BJ) against ωB97M-V": {"on_each_member's_sign": {"agree": 3, "disagree": 0}, "on_each_pair's_order": {"agree": 3, "disagree": 0}, "mean_difference": -0.213, "mean_absolute_difference_as_percent_of_the_mean_size": 3.4, "mean_absolute_difference_in_changes_between_members_as_percent_of_their_mean_size": 6.9}, "r²SCAN-D4 against ωB97M-V": {"on_each_member's_sign": {"agree": 3, "disagree": 0}, "on_each_pair's_order": {"agree": 3, "disagree": 0}, "mean_difference": -0.277, "mean_absolute_difference_as_percent_of_the_mean_size": 4.4, "mean_absolute_difference_in_changes_between_members_as_percent_of_their_mean_size": 6.9}, "B2GP-PLYP-D3(BJ) against ωB97M-V": {"on_each_member's_sign": {"agree": 3, "disagree": 0}, "on_each_pair's_order": {"agree": 3, "disagree": 0}, "mean_difference": -0.0233, "mean_absolute_difference_as_percent_of_the_mean_size": 0.4, "mean_absolute_difference_in_changes_between_members_as_percent_of_their_mean_size": 2.3}}}, {"quantity": "the adiabatic electron affinity, in eV", "methods_and_checks": ["Single points in PySCF, in a triple-zeta basis with diffuse functions (quadruple zeta for CCSD(T)), on ωB97X-D3(BJ) structures, with a shared spin–orbit shift and, unless the value is vertical, zero-point energy. A member may never have been made. Each ion has the lowest form that any start reached. Other isomers weren't searched for, and may lie lower. The check that follows covers only the members that are marked as within it. On 36 measured adiabatic electron affinities of transition metals' compounds (mostly oxides and carbonyls, with only two halides), ωB97M-V is off by a mean of 0.20 eV (9.8%), which passes the limit of 12% that was set beforehand, as do its trends."], "members": [{"member": "Zr(vinyl)4", "ωB97M-V": 0.52, "PBE0-D3(BJ)": 0.75, "r²SCAN-D4": 0.75, "B2GP-PLYP-D3(BJ)": 0.5, "CCSD(T)": 0.56}, {"member": "Zr(vinyl)(NMe2)3", "note": "In ωB97M-V the anion lies above the neutral and a free electron, so it's at best metastable.", "ωB97M-V": -0.13, "PBE0-D3(BJ)": -0.01, "r²SCAN-D4": 0.06, "B2GP-PLYP-D3(BJ)": -0.23}, {"member": "Zr(NMe2)4", "note": "In ωB97M-V the anion lies above the neutral and a free electron, so it's at best metastable.", "ωB97M-V": -0.39, "PBE0-D3(BJ)": -0.37, "r²SCAN-D4": -0.34, "B2GP-PLYP-D3(BJ)": -0.56}], "agreement": {"margin": 0.05, "all methods": {"on_each_member's_sign": {"agree": 2, "disagree": 1}, "on_each_pair's_order": {"agree": 3, "disagree": 0}}, "PBE0-D3(BJ) against ωB97M-V": {"on_each_member's_sign": {"agree": 2, "disagree": 0, "too_close_to_tell": 1}, "on_each_pair's_order": {"agree": 3, "disagree": 0}, "mean_difference": 0.123, "mean_absolute_difference_as_percent_of_the_mean_size": 35.6, "mean_absolute_difference_in_changes_between_members_as_percent_of_their_mean_size": 23.1}, "r²SCAN-D4 against ωB97M-V": {"on_each_member's_sign": {"agree": 2, "disagree": 1}, "on_each_pair's_order": {"agree": 3, "disagree": 0}, "mean_difference": 0.157, "mean_absolute_difference_as_percent_of_the_mean_size": 45.2, "mean_absolute_difference_in_changes_between_members_as_percent_of_their_mean_size": 19.8}, "B2GP-PLYP-D3(BJ) against ωB97M-V": {"on_each_member's_sign": {"agree": 3, "disagree": 0}, "on_each_pair's_order": {"agree": 3, "disagree": 0}, "mean_difference": -0.0967, "mean_absolute_difference_as_percent_of_the_mean_size": 27.9, "mean_absolute_difference_in_changes_between_members_as_percent_of_their_mean_size": 16.5}}}, {"quantity": "the peak of the total cross section for ionisation by electrons, in Å²", "methods_and_checks": ["The binary-encounter-Bethe (BEB) model, on PySCF's Hartree–Fock orbitals with its threshold moved to DFT's ionisation energy, or on G₀W₀'s levels from ωB97X-D3(BJ). Both have core potentials beyond Ne. On 1 measured peak cross section of a transition metal's compound, BEB on Hartree–Fock's levels is off by 0.30 Å² (2.0%), but that is too few to judge."], "members": [{"member": "Zr(vinyl)4", "BEB on Hartree–Fock's levels": 24.3, "BEB on G₀W₀'s levels": 27.3}, {"member": "Zr(vinyl)(NMe2)3", "BEB on Hartree–Fock's levels": 33.0, "BEB on G₀W₀'s levels": 37.5}, {"member": "Zr(NMe2)4", "BEB on Hartree–Fock's levels": 35.9, "BEB on G₀W₀'s levels": 41.2}], "agreement": {"BEB on G₀W₀'s levels against BEB on Hartree–Fock's levels": {"on_each_member's_sign": {"agree": 3, "disagree": 0}, "on_each_pair's_order": {"agree": 3, "disagree": 0}, "mean_difference": 4.27, "mean_absolute_difference_as_percent_of_the_mean_size": 13.7, "mean_absolute_difference_in_changes_between_members_as_percent_of_their_mean_size": 19.8}}}, {"quantity": "the mean static electronic polarisability, in Å³", "methods_and_checks": ["ωB97M-V without its VV10 term, in PySCF, with all electrons in x2c-TZVPPall and diffuse functions. The polarisability is the electronic part alone, from the dipole in small static fields. The check that follows covers only the members that are marked as within it. On 16 measured polarisabilities (of hydrides, halides, three metallocenes and OsO4), ωB97M-V is off by a mean of 0.31 Å³ (3.6%), which passes the limit of 6% that was set beforehand, as do its trends."], "members": [{"member": "Zr(vinyl)4", "ωB97M-V": 21.1}, {"member": "Zr(vinyl)(NMe2)3", "ωB97M-V": 26.3}, {"member": "Zr(NMe2)4", "ωB97M-V": 27.8}]}]}